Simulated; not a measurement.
{"formula": "C13H13BrCuN2O2", "space_group": "P-1", "property": "electric field gradients and quadrupole couplings", "method": {"name": "r²SCAN+rVV10", "program": "dft", "known_error": "In our tests on 74 crystals, none a known magnet or with a U, 83 quadrupole couplings lay typically 10% from the measured ones, but small ones can be far off, and in four salts with nearly degenerate d orbitals Fe's Mössbauer splittings were mostly 1.6 to 3 times too large."}, "notes": ["The gradients are for atoms at rest. Vzz is the tensor's principal value of largest size. A coupling is the size of eQVzz/h, for the isotope's tabulated quadrupole moment Q (Stone, IAEA, INDC(NDS)-0833, 2021). A site's number counts its element's sites in the structure's order.", "The gradients are those of the magnetic state, whose order, uneven filling of the orbitals or slight distortion can give a site a gradient or an asymmetry that the structure's symmetry forbids. Where it makes a site's atoms differ, the largest is given. An NQR line leaves out the hyperfine field of that order, which would split it.", "Our tests had no ²H, and no ¹⁴N in a molecule. Where water or a CH₃, NH₃ or NH₄ group turns, a measured coupling is an average, and can be far smaller.", "The remaining notes are on the crystal's structure and ground state.", "r²SCAN binds monovalent Cu in oxides too weakly against divalent Cu and the metal, by about 0.1 eV for each Cu atom in our test against measurement. So it makes Cu₂O unstable against CuO and Cu, though the real one is stable. r²SCAN binds monovalent Cu in halides too weakly against divalent Cu and the metal, by 0.3 to 0.5 eV for each Cu atom in our tests against measurement. So it makes the real CuCl, CuBr and CuI unstable, and halides with less Cu too stable.", "Without a U, the gap in r²SCAN+rVV10 of a compound with moments on an open d shell can be several times too narrow.", "r²SCAN+rVV10 can choose the wrong magnetic order, or give one to a crystal that really has none."], "caution": "Some of these results are doubtful; see the notes after them.", "values": {"sites": {"N1": {"Vzz_1e21_V_per_m2": -5.26, "asymmetry": 0.06, "isotope": "14N", "quadrupole_coupling_size_MHz": 2.6, "highest_NQR_line_MHz": 1.99}, "N2": {"Vzz_1e21_V_per_m2": -5.9, "asymmetry": 0.08, "isotope": "14N", "quadrupole_coupling_size_MHz": 2.92, "highest_NQR_line_MHz": 2.24}, "H1": {"Vzz_1e21_V_per_m2": 2.86, "asymmetry": 0.05, "isotope": "2H", "quadrupole_coupling_size_MHz": 0.198, "highest_NQR_line_MHz": 0.151}, "H2": {"Vzz_1e21_V_per_m2": 2.76, "asymmetry": 0.05, "isotope": "2H", "quadrupole_coupling_size_MHz": 0.191, "highest_NQR_line_MHz": 0.146}, "H3": {"Vzz_1e21_V_per_m2": 2.71, "asymmetry": 0.03, "isotope": "2H", "quadrupole_coupling_size_MHz": 0.187, "highest_NQR_line_MHz": 0.142}, "H4": {"Vzz_1e21_V_per_m2": 2.88, "asymmetry": 0.05, "isotope": "2H", "quadrupole_coupling_size_MHz": 0.199, "highest_NQR_line_MHz": 0.152}, "H5": {"Vzz_1e21_V_per_m2": 2.54, "asymmetry": 0.09, "isotope": "2H", "quadrupole_coupling_size_MHz": 0.175, "highest_NQR_line_MHz": 0.135}, "H6": {"Vzz_1e21_V_per_m2": 2.79, "asymmetry": 0.08, "isotope": "2H", "quadrupole_coupling_size_MHz": 0.193, "highest_NQR_line_MHz": 0.149}, "H7": {"Vzz_1e21_V_per_m2": 2.84, "asymmetry": 0.07, "isotope": "2H", "quadrupole_coupling_size_MHz": 0.196, "highest_NQR_line_MHz": 0.151}, "H8": {"Vzz_1e21_V_per_m2": 2.88, "asymmetry": 0.06, "isotope": "2H", "quadrupole_coupling_size_MHz": 0.199, "highest_NQR_line_MHz": 0.152}, "H9": {"Vzz_1e21_V_per_m2": 2.9, "asymmetry": 0.07, "isotope": "2H", "quadrupole_coupling_size_MHz": 0.2, "highest_NQR_line_MHz": 0.154}, "H10": {"Vzz_1e21_V_per_m2": 2.68, "asymmetry": 0.09, "isotope": "2H", "quadrupole_coupling_size_MHz": 0.185, "highest_NQR_line_MHz": 0.143}, "H11": {"Vzz_1e21_V_per_m2": 2.87, "asymmetry": 0.04, "isotope": "2H", "quadrupole_coupling_size_MHz": 0.198, "highest_NQR_line_MHz": 0.151}, "H12": {"Vzz_1e21_V_per_m2": 2.68, "asymmetry": 0.08, "isotope": "2H", "quadrupole_coupling_size_MHz": 0.185, "highest_NQR_line_MHz": 0.143}, "H13": {"Vzz_1e21_V_per_m2": 3.39, "asymmetry": 0.16, "isotope": "2H", "quadrupole_coupling_size_MHz": 0.234, "highest_NQR_line_MHz": 0.185}, "Cu": {"Vzz_1e21_V_per_m2": -4.1, "asymmetry": 0.83, "Vzz_axis": "at 89° to its shortest bond (to N)", "isotope": "63Cu", "quadrupole_coupling_size_MHz": 21.8, "highest_NQR_line_MHz": 12.1}, "C1": {"Vzz_1e21_V_per_m2": 3.14, "asymmetry": 0.12}, "C2": {"Vzz_1e21_V_per_m2": 3.46, "asymmetry": 0.79}, "C3": {"Vzz_1e21_V_per_m2": 4.18, "asymmetry": 0.09}, "C4": {"Vzz_1e21_V_per_m2": 3.08, "asymmetry": 0.14}, "C5": {"Vzz_1e21_V_per_m2": -2.48, "asymmetry": 0.83}, "C6": {"Vzz_1e21_V_per_m2": 3.08, "asymmetry": 0.57}, "C7": {"Vzz_1e21_V_per_m2": -2.12, "asymmetry": 0.56}, "C8": {"Vzz_1e21_V_per_m2": -3.19, "asymmetry": 0.64}, "C9": {"Vzz_1e21_V_per_m2": 3.02, "asymmetry": 0.23}, "C10": {"Vzz_1e21_V_per_m2": 2.05, "asymmetry": 0.28}, "C11": {"Vzz_1e21_V_per_m2": 2.43, "asymmetry": 0.03}, "C12": {"Vzz_1e21_V_per_m2": 3.42, "asymmetry": 0.03}, "C13": {"Vzz_1e21_V_per_m2": 3.71, "asymmetry": 0.05}, "O1": {"Vzz_1e21_V_per_m2": 12.3, "asymmetry": 0.13, "isotope": "17O", "quadrupole_coupling_size_MHz": 7.59, "highest_NQR_line_MHz": 2.27}, "O2": {"Vzz_1e21_V_per_m2": -16.4, "asymmetry": 0.95, "isotope": "17O", "quadrupole_coupling_size_MHz": 10.2, "highest_NQR_line_MHz": 2.71}, "Br": {"Vzz_1e21_V_per_m2": 26.6, "asymmetry": 0.26, "isotope": "79Br", "quadrupole_coupling_size_MHz": 198, "highest_NQR_line_MHz": 100}}}, "structure": {"cell": {"a": 6.714, "b": 9.133, "c": 10.5, "alpha": 100.1, "beta": 99.51, "gamma": 91.31}, "sites": [["N", "2i", 0.1586, 0.349, 0.2332], ["N", "2i", 0.2253, 0.429, 0.0203], ["H", "2i", 0.0761, 0.1461, 0.4565], ["H", "2i", 0.1117, 0.4074, 0.4233], ["H", "2i", 0.1114, 0.9375, 0.2715], ["H", "2i", 0.1729, 0.0031, 0.06], ["H", "2i", 0.2286, 0.2065, 0.9261], ["H", "2i", 0.2351, -0.0052, 0.6228], ["H", "2i", 0.2854, 0.3311, 0.7667], ["H", "2i", 0.3509, 0.8797, 0.9259], ["H", "2i", 0.368, 0.5031, 0.6206], ["H", "2i", 0.3838, 0.1551, 0.6122], ["H", "2i", 0.3954, 0.7747, 0.702], ["H", "2i", 0.4955, -0.0182, 0.6148], ["H", "2i", 0.4557, 0.8506, 0.1772], ["Cu", "2i", 0.2106, 0.5507, 0.1892], ["C", "2i", 0.1047, 0.1675, 0.3628], ["C", "2i", 0.124, 0.3145, 0.3455], ["C", "2i", 0.1218, 0.0531, 0.26], ["C", "2i", 0.1562, 0.0891, 0.1421], ["C", "2i", 0.1724, 0.2379, 0.131], ["C", "2i", 0.2099, 0.2867, 0.0129], ["C", "2i", 0.2668, 0.5098, 0.9273], ["C", "2i", 0.2843, 0.6657, 0.9764], ["C", "2i", 0.2981, 0.4507, 0.8004], ["C", "2i", 0.3327, 0.7602, 0.8923], ["C", "2i", 0.3442, 0.5464, 0.7195], ["C", "2i", 0.3593, 0.7004, 0.7659], ["C", "2i", 0.383, 0.0535, 0.6543], ["O", "2i", 0.2565, 0.7158, 0.0976], ["O", "2i", 0.4205, 0.085, 0.7936], ["Br", "2i", 0.206, 0.6986, 0.3948]], "relaxed_in": "r²SCAN+rVV10", "starting_structure": "a measured one from the Crystallography Open Database"}, "ground_state": {"method": "r²SCAN+rVV10", "program": "dft", "energy_above_hull_meV_per_atom": 227, "magnetic_order": "antiferromagnetic", "kind_of_order_is_decided_in_this_method": false}, "notes_on_the_results": {"notes": ["By Löwdin's projections, Cu's d orbitals hold 9.36 electrons, and dxy + dx²−y² − (dxz + dyz)/2 − dz² is −0.51, with z along the axis of Vzz. These counts move charge from anions to cations, so they compare only between sites with like neighbours, and to about 0.03 electron. A positive imbalance makes Vzz more positive, but uneven p orbitals, which aren't counted, often outweigh it.", "Where the asymmetry is near 1, Vzz's sign and axis say little.", "The remaining notes are on the crystal's structure and ground state.", "Its volume ends 6% smaller than in the measured structure from which it began. The calculation leaves out thermal and zero-point expansion.", "The magnetic order is undecided, since the lowest states are too close to rank with confidence."]}, "run_times": {"this_property": ["r²SCAN+rVV10 single point with electric field gradients (64 atoms, 60 k-points, spin-polarised): 4.3 min on 16 vCPUs (Intel Xeon).", "r²SCAN+rVV10 single point (64 atoms, 60 k-points, spin-polarised): 7.0 min on 16 vCPUs (Intel Xeon).", "Together these used 3.0 vCPU-hours."]}}